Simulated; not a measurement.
{"formula": "Zn2Ga4Al", "space_group": "R-3m", "property": "optical response and colour of a metal", "method": {"name": "r²SCAN", "program": "dft", "known_error": "In our tests on 21 metals, its reflectance near 633 nm missed the measured one by 4 percentage points in the median, but by 19 to 28 in copper, TiN and AuAl₂, and in an earlier test by 38 in VN."}, "notes": ["The spectrum is that of independent particles, without local fields or spin–orbit coupling. The free electrons' damping isn't calculated, but taken as 0.1 eV. The transitions between bands are smeared by 0.1 eV, and their lifetimes, which would smooth peaks and dips, are left out.", "A reflectance is a flat surface's at normal incidence, and the colour is that of its mirror reflection in daylight. They and ε are means over polarisations. The film is free-standing and has that mean ε, and the sunlight is AM1.5G. The sphere is far smaller than the wavelength, and a value for a range is a mean over photon energy.", "The lowest plasmon is taken as the first energy at which ε₁ rises through zero with an ε₂ under 2, or under 5 if that zero is sharp. The strongest peak of energy loss can lie far higher. Over 8 eV ε₁ often grazes zero, so the plasmon can be many eV wide, and another zero could have counted. Its energy hasn't been tested against measurement."], "structure": {"cell": {"a": 2.837, "c": 51.1}, "sites": [["Zn", "6c", 0, 0, 0.2374], ["Ga", "6c", 0, 0, 0.1416], ["Ga", "6c", 0, 0, 0.288], ["Al", "3a", 0, 0, 0]], "relaxed_in": "r²SCAN", "starting_structure": "a calculated one from the Alexandria database"}, "values": {"unscreened_plasma_energy_of_free_electrons_eV": 10.23, "polarisation_of_plasmon_and_onset": "none, as they are those of the mean ε", "lowest_plasmon_eV": 13.66, "interband_onset_eV": null, "reflectance_percent": {"450 nm": 91, "550 nm": 92, "633 nm": 92, "650 nm": 92}, "permittivity_at_633_nm": {"ε1": -56, "ε2": 18}, "interband_ε2": {"0.5 eV": 231, "0.75 eV": 144, "1 eV": 79, "1.25 eV": 49, "1.5 eV": 32, "2 eV": 15, "3 eV": 5.5, "5 eV": 1.1}, "plasmonic_quality_−ε1/ε2_at_633_nm": 3.2, "colour_CIELAB": {"L*": 97, "a*": 0, "b*": 1, "C*": 1}, "sunlight_absorbed_by_an_opaque_piece_percent": 8, "daylight_through_a_10_nm_film_percent": 10, "width_of_hyperbolic_range_eV": 0.0, "absorption_of_a_small_sphere_in_water_um2_per_um3": {"400 to 700 nm": 2.5, "700 to 1350 nm": 0.63}, "mean_interband_ε2_from_800_to_2500_nm": 97}, "ground_state": {"method": "r²SCAN", "program": "dft", "energy_above_hull_meV_per_atom": 131, "magnetic_order": "none"}, "notes_on_the_results": {"notes": ["The free electrons' plasma energy is 10.23 eV (10.2 across c and 10.3 along c). With the transitions between bands, the lowest plasmon lies at 13.66 eV, where the mean ε₁ rises through zero and ε₂, with the free electrons' part, is 0.20.", "The mean ε₂ of the transitions between bands is already over 1 at 0.3 eV, the lowest energy that is looked at, so no onset is given. A clear window, in which it stays under 1 just above the plasmon, is looked for only where the plasmon lies under 5 eV.", "At 633 nm, depending on the polarisation, it reflects 94% across c and 90% along c, a contrast of 4 points.", "The absorption of a small sphere of it in water has no strong, clear peak between 0.5 and 5 eV, but rises to 28 μm² per μm³ by 5 eV. The sphere's plasmon needs ε₁ near −3.5 and a small ε₂."]}, "run_times": {"this_property": ["r²SCAN single point with independent-particle optics (7 atoms, 512 k-points, 79 bands, k·p interpolation between the k-points): 70 s on 4 vCPUs (AMD EPYC)."]}}